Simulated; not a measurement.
{"formula": "CoRhAs", "space_group": "P4/nmm", "property": "magnetic moments under pressure", "method": {"name": "r²SCAN, from cells of slightly less and more volume with the shape and atoms relaxed, at 0 K", "program": "dft", "known_error": "In our tests of r²SCAN on three strongly magnetic metals, the net moment's fall with pressure was within 12% of the measured one in two of them, but three times too small in YFe₂, and in 29 crystals whose d ln m/d ln V was 1 or more, another meta-GGA found no magnetic order in half, and typically differed by a factor of two in the rest."}, "notes": ["The remaining notes are on the crystal's structure and ground state.", "r²SCAN puts the magnetic metals Cr, Fe and Co too low in energy beside many of their compounds, so one that has been made can seem unstable, most of all where that element is among its competing phases.", "r²SCAN can give a metal moments that are too large, or that the real one lacks, and can choose the wrong order."], "caution": "The crystal's structure or ground state is in some doubt; see the notes after the results.", "structure": {"origin_choice": 2, "cell": {"a": 3.614, "c": 6.002}, "sites": [["Co", "2a", 0.75, 0.25, 0], ["Rh", "2c", 0.25, 0.25, 0.3622], ["As", "2c", 0.25, 0.25, 0.7564]], "relaxed_in": "r²SCAN", "starting_structure": "a calculated one from the Alexandria database"}, "values": {"log_moment_slope_with_log_volume": 4.78, "hydrostatic_bulk_modulus_GPa": 197}, "ground_state": {"method": "r²SCAN", "program": "dft", "energy_above_hull_meV_per_atom": 108, "magnetic_order": "antiferromagnetic"}, "notes_on_the_results": {"notes": ["With 2% less and more volume (steps of 0.02 in ln V), and the shape and atoms relaxed, in the same magnetic order, the pressure changes by +4.15 and −3.71 GPa, which is a bulk modulus of 197 GPa. Each 1% of volume changes a by 0.40% and c by 0.19%.", "The integral of the spin density's size, which is 0.32 μB per atom, changes by −9.47% when squeezed and by +9.66% when stretched, so d ln m/d ln V is 4.78.", "The remaining notes are on the crystal's structure and ground state.", "In its magnetic order, a distortion strains the crystal by up to 0.6% and shifts atoms by up to 0.02 Å, which is averaged out in the structure that is given."]}, "run_times": {"this_property": ["r²SCAN relaxation in a fixed cell, 7 runs (12 atoms, 540 k-points, spin-polarised): from 44 s (3 steps) to 97 s (5 steps) on 16 vCPUs, summing to 8.2 min."]}}